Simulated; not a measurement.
{"formula": "MgMnAs2O7", "space_group": "P2_1/c", "property": "relaxed structure and formation energy", "method": {"name": "r²SCAN+U (U = 1.7 eV on Mn)", "program": "dft", "known_error": "On oxides and halides with a U in our tests, it missed measured formation enthalpies by 0.03 eV per atom and volumes by 1% on average. Its competing phases and elements may have used any of our builds. Put on one zero, their energies agreed within 0.13 meV per atom in nine of ten, but about one magnetic run in fifty ended in another state."}, "notes": ["The hull is built from a list of measured and predicted phases of these elements, in the same method. Most of those were relaxed by a learned potential and then loosely by DFT, which in a few left the potential's cell as it was.", "The energies of the metals with a U, and of O₂, F₂ and Cl₂, each have a shift that is fitted to measured formation enthalpies.", "A label such as As1 counts that element's sites, in the structure's order.", "The formation energy is relative to hcp Mg, Mn's fitted energy, black As (not its usual form) and O₂'s fitted energy.", "In our tests on oxides of divalent Mn or Ni, the gap in r²SCAN with a U was mostly too narrow, by up to 1.8 eV.", "r²SCAN+U can choose the wrong magnetic order, or give one to a crystal that really has none."], "caution": "Some of these results are doubtful; see the notes after them.", "structure": {"cell": {"a": 7.269, "b": 8.67, "c": 9.561, "beta": 116.76}, "sites": [["Mg", "4e", 0.2413, 0.0632, 0.122], ["Mn", "4e", 0.2588, 0.0556, 0.6254], ["As", "4e", 0.0226, 0.7387, 0.7151], ["As", "4e", 0.4793, 0.7449, 0.0393], ["O", "4e", 0.0048, 0.5814, 0.6087], ["O", "4e", 0.1462, 0.2472, 0.71], ["O", "4e", 0.0355, 0.5985, 0.126], ["O", "4e", 0.2486, 0.6963, 0.8808], ["O", "4e", 0.3561, 0.2539, 0.5393], ["O", "4e", 0.4571, 0.5921, 0.6226], ["O", "4e", 0.4933, 0.0876, 0.3507]], "relaxed_in": "r²SCAN+U (U = 1.7 eV on Mn)", "before_relaxation": {"source": "a calculated one from the Materials Project", "space_group": "P2_1/c", "cell": {"a": 7.411, "b": 8.786, "c": 9.774, "beta": 114.49}, "sites": [["Mg", "4e", 0.2246, 0.0769, 0.1043], ["Mn", "4e", 0.3103, 0.0528, 0.6764], ["As", "4e", 0.0641, 0.7218, 0.7509], ["As", "4e", 0.4803, 0.7273, 0.0428], ["O", "4e", 0.0277, 0.5907, 0.6121], ["O", "4e", 0.1291, 0.234, 0.6967], ["O", "4e", 0.1429, 0.6079, 0.2221], ["O", "4e", 0.253, 0.6411, 0.9183], ["O", "4e", 0.3608, 0.2367, 0.5431], ["O", "4e", 0.4415, 0.6005, 0.6062], ["O", "4e", 0.4597, 0.089, 0.3224]]}}, "values": {"formation_energy_eV_per_atom": -1.951, "energy_above_hull_meV_per_atom": 0, "band_gap_eV": 2.58, "gap_is_direct": false, "least_direct_gap_eV": 2.6, "density_g_per_cm3": 4.21, "volume_Å3_per_atom": 12.23, "magnetic_order": "antiferromagnetic", "kind_of_order_is_decided_in_this_method": true, "net_moment_μB_per_formula_unit": 0.0, "dimensions_of_bonding": 3, "is_polar": false, "nearest_neighbours_Å": {"As–O": 1.67, "Mg–O": 2.07, "Mn–O": 2.1}, "neighbours": {"Mg": "6 O at 2.07 to 2.14 Å", "Mn": "6 O at 2.10 to 2.42 Å", "As1 and As2": "4 O at 1.67 to 1.73 Å [AsO₄ tetrahedron, angles 98 to 115°]", "O1": "1 As at 1.67 Å and 2 Mg at 2.08 and 2.13 Å", "O2, O5 and O6": "1 As at 1.67 to 1.68 Å, 1 Mg at 2.07 to 2.10 Å and 1 Mn at 2.16 to 2.39 Å", "O3": "1 As at 1.67 Å and 2 Mn at 2.10 and 2.42 Å", "O4": "2 As at 1.73 Å (154° apart)", "O7": "1 As at 1.68 Å, 1 Mn at 2.11 Å and 1 Mg at 2.14 Å"}, "shortest_distances_of_other_pairs_Å": {"Mg–Mn": 3.31, "Mg–Mg": 3.4, "Mn–Mn": 3.56}, "lowest_mixture_of_other_formulas": [{"formula": "Mg2As2O7", "space_group": "C2/m", "share_of_atoms": 0.5, "formation_energy_eV_per_atom": -2.141, "structure_is_from": "the Materials Project"}, {"formula": "Mn2As2O7", "space_group": "C2/m", "share_of_atoms": 0.5, "formation_energy_eV_per_atom": -1.753, "structure_is_from": "the Materials Project"}], "energy_above_that_mixture_meV_per_atom": -4}, "notes_on_the_results": {"notes": ["DFT reaches this structure both by itself and after a learned potential has taken the relaxation's first steps. No distortion of lower symmetry was looked for, except any that an order of spins or orbitals brings, so the crystal may be unstable against one.", "The crystal's relaxation moved far from the starting structure.", "Through its 6 O, Mg shares edges with 1 Mg and 2 Mn, and corners with 6 As. Through its 6 O, Mn shares edges with 2 Mg and 1 Mn, and corners with 6 As. Through its 4 O, each As shares corners with 3 Mg, 3 Mn and 1 As (As–O–As 154°).", "Occupations of the d shells' natural orbitals, out of 1 for each spin, with U = 1.7 eV on Mn: Mn, majority 1.00 × 2, 0.99 × 3 and minority 0.09, 0.06, 0.03 × 2, 0.02.", "The band gap is indirect, from the zone-boundary point k = (0.5, 0, 0) to Γ. The least direct gap lies at Γ. Here k is in the reciprocal axes of the conventional cell."]}, "run_times": {"relaxation_and_ground_state": ["The learned potential PET-OMat, first guess at the structure, which DFT may not use (44 atoms): 17 s on 4 vCPUs (Intel Xeon).", "r²SCAN+U single point, 20 runs (spin-polarised): from 13 s (44 atoms, 24 k-points, light settings) to 2.1 min (44 atoms, 72 k-points) on 16 vCPUs (AMD EPYC), summing to 9.8 min.", "r²SCAN+U relaxation, 2 runs (44 atoms, spin-polarised): 32 s (12 k-points, 9 steps) and 38 s (24 k-points, 6 steps) on 16 vCPUs (AMD EPYC).", "r²SCAN+U single point with band energies, 2 runs (44 atoms, 72 k-points, spin-polarised): 84 s (bands at 59 k-points) and 97 s (bands at 106 k-points) on 16 vCPUs (AMD EPYC).", "Together these used 3.7 vCPU-hours."]}}